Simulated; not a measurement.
{"formula": "Pd7Se4", "space_group": "P2_12_12", "property": "lattice thermal conductivity", "of": {"temperature_K": 300}, "method": {"name": "the phonons' Boltzmann equation with three-phonon, four-phonon and isotope scattering but none by electrons, and wave-like tunnelling between branches, on forces from r²SCAN", "program": "The DFT code, phono3py 4.13 and FourPhonon 1.3, with our own scripts for the force constants", "known_error": "In our test on six metals, against the lattice's part in published calculations that have the electrons' scattering, three came within 15% and three were about 2 to 4 times too high, and four carbides and nitrides that we checked for their high values were 4 to 9 times too high."}, "notes": ["The conductivity is a mean over directions, for the perfect lattice as it is at 0 K, whether or not that survives to this temperature.", "The force constants were fitted to the forces in 70 randomly displaced supercells, without the long-range forces of Born charges, which need a gap.", "In r²SCAN the crystal has no gap, or one of under 0.1 eV. Heat that electrons carry, which is most of a good metal's, is left out, and so is their scattering of phonons. In our test, InAs, InSb and black phosphorus, whose calculated gaps are under 0.1 eV, came within 13% of their measured conductivities. Cu, TiC and θ-TaN came within 15% of the lattice's part in published calculations that have that scattering, but W was 4 times as high. Al was about 2 to 3.5 times as high as published even without it. TiN, HfN, TaC and NbC, which were checked for their high values, were 4 to 9 times as high as published lattice parts.", "The strongest bonds set the cubic forces' share, which says little of a loosely held atom.", "The carriers' medians are weighted by the heat that each mode carries, and that of the free path needn't be the product of the other two. These medians follow whichever modes still carry the heat, so more scattering can raise them.", "Branches are counted from the lowest at each wavevector.", "The phonons' mesh has 315 wavevectors, and a listed mode's share of the heat is that of all its equivalent wavevectors together. The modes nearest Γ also stand for the longer waves that the mesh misses, so their shares, and those of the lowest frequencies, depend on the mesh.", "Tunnelling between branches is in the conductivity, and is left out of the shares of the heat and of the medians.", "The grains' walls are taken to scatter every phonon. The values by axis within one grain have the bulk crystal's tunnelling.", "An element's sites are numbered in the order in which the structure lists them.", "The heat capacity and the diffusivity too are the vibrations' alone.", "The supercells' electrons are smeared by 0.2 eV, which weakens any anomaly that comes from the Fermi surface.", "Wavevectors q are in the reciprocal axes of the conventional cell."], "values": {"conductivity_W_per_m_K": 1.5, "conductivity_by_axis_W_per_m_K": {"a": 1.2, "b": 1.4, "c": 1.7}, "isotopically_pure_conductivity_W_per_m_K": 1.5, "conductivity_in_100_nm_grains_W_per_m_K": 1.2, "conductivity_by_axis_within_one_100_nm_grain_W_per_m_K": {"a": 1.0, "b": 1.2, "c": 1.5}, "frequency_below_which_heat_is_carried_in_100_nm_grains_cm-1": {"50%": 41, "90%": 126}, "percent_of_heat_by_the_lowest_three_branches_in_100_nm_grains": 57, "lattice_thermal_diffusivity_mm2_per_s": 0.65, "isochoric_heat_capacity_MJ_per_m3_K": 2.26, "heat_carriers": {"median_free_path_nm": 15, "median_speed_km_per_s": 1.7, "median_lifetime_ps": 7.3, "percent_of_heat_capacity_that_carries_half_the_heat": 0.82}, "frequency_below_which_heat_is_carried_cm-1": {"50%": 37, "90%": 110}, "percent_of_heat_by_frequency_cm-1": {"0 to 20": 15, "20 to 40": 42, "40 to 60": 20, "60 to 80": 7, "80 to 100": 4, "100 to 120": 3, "120 to 140": 3, "140 to 160": 1, "over 160": 5}, "percent_of_heat_by_branch": {"1": 21, "2": 23, "3": 21, "4": 8, "5": 4, "6": 3, "7 to 66": 21}, "modes_that_carry_the_most_heat": [{"branch": 3, "at": "q = (0, 1/5, 0)", "equivalent_wavevectors": 2, "frequency_cm-1": 26, "speed_km_per_s": 3.9, "lifetime_ps": 24, "percent_of_heat": 3.8}, {"branch": 3, "at": "q = (1/7, 0, 0)", "equivalent_wavevectors": 2, "frequency_cm-1": 26, "speed_km_per_s": 3.7, "lifetime_ps": 21, "percent_of_heat": 3.4}, {"branch": 3, "at": "q = (0, 0, 1/9)", "equivalent_wavevectors": 2, "frequency_cm-1": 31, "speed_km_per_s": 4.3, "lifetime_ps": 14, "percent_of_heat": 3.2}, {"branch": 3, "at": "q = (1/7, 1/5, 0)", "equivalent_wavevectors": 4, "frequency_cm-1": 36, "speed_km_per_s": 3.6, "lifetime_ps": 12, "percent_of_heat": 3.0}, {"branch": 3, "at": "q = (1/7, 0, 1/9)", "equivalent_wavevectors": 4, "frequency_cm-1": 40, "speed_km_per_s": 3.2, "lifetime_ps": 11, "percent_of_heat": 2.2}, {"branch": 4, "at": "q = (1/7, 1/5, 1/9)", "equivalent_wavevectors": 8, "frequency_cm-1": 49, "speed_km_per_s": 2.8, "lifetime_ps": 7.4, "percent_of_heat": 2.1}, {"branch": 1, "at": "q = (0, 0, 1/9)", "equivalent_wavevectors": 2, "frequency_cm-1": 13, "speed_km_per_s": 1.9, "lifetime_ps": 47, "percent_of_heat": 1.9}, {"branch": 2, "at": "q = (1/7, 1/5, 1/9)", "equivalent_wavevectors": 8, "frequency_cm-1": 22, "speed_km_per_s": 1.9, "lifetime_ps": 14, "percent_of_heat": 1.8}], "heat_capacity_weighted_anharmonic_linewidth_percent_of_frequency": 2.8, "cubic_forces_at_classical_thermal_displacements_percent_of_harmonic": 23, "four_phonon_percent_of_heat_carrying_phonons_scattering": 9, "tunnelling_percent_of_conductivity": 25}, "structure": {"cell": {"a": 7.038, "b": 10.36, "c": 5.3}, "sites": [["Pd", "2a", 0, 0, 0.177], ["Pd", "4c", 0.0865, 0.2263, 0.4935], ["Pd", "4c", 0.1259, 0.6328, 0.8378], ["Pd", "4c", 0.1888, 0.4172, 0.1482], ["Se", "2a", 0, 0, 0.6717], ["Se", "2b", 0, 0.5, 0.4999], ["Se", "4c", 0.1746, 0.7803, 0.1843]], "relaxed_in": "r²SCAN", "starting_structure": "a calculated one from the Materials Project"}, "ground_state": {"method": "r²SCAN", "program": "dft", "energy_above_hull_meV_per_atom": 0, "magnetic_order": "none"}, "notes_on_the_results": {"notes": ["The conductivity would be 8% higher without four-phonon scattering, and unchanged in the relaxation-time approximation.", "Our own correction for the longest sound waves, which phono3py's mesh samples poorly, gives 11% of the conductivity.", "Tunnelling isn't calculated again for the mean values without four-phonon scattering, with one isotope of each element and in grains, but is held at 0.36 W/(m K).", "By the fitted force constants, the lowest optical mode at Γ is 49 cm⁻¹, moving the atoms mostly along a, with 69% of its kinetic energy on Pd (33% on Pd4 and 16% on Pd1) and 31% on Se (14% on Se1 and 13% on Se2); and the lowest mode of the waves that double the cell, at q = (0, 1/2, 0), is 27 cm⁻¹, moving the atoms mostly along a, with 71% of its kinetic energy on Pd (21% on Pd3 and 21% on Pd4) and 29% on Se (13% on Se3). Under 40 cm⁻¹ the fit can be off by tens of cm⁻¹, and can hide a weak instability.", "A separate calculation of its harmonic spectrum, by frozen waves, found no imaginary mode at its own wavevectors."]}, "run_times": {"this_property": ["Drawing of randomly displaced supercells: 2 s on 4 vCPUs (AMD EPYC).", "r²SCAN single point, 74 runs: from 58 s (66 atoms, 18 k-points) to 4.2 min (110 atoms, 18 k-points) on 16 vCPUs (AMD EPYC), summing to 2.9 h.", "phono3py and FourPhonon, phonon Boltzmann transport with three-phonon scattering and randomly sampled four-phonon processes, after a fit of force constants to given forces (22 atoms, 315 three-phonon q-points): 4.3 min on 16 vCPUs (AMD EPYC).", "Together these used 47 vCPU-hours."]}}